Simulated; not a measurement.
{"formula": "La2Cu2O5", "space_group": "Pbam", "property": "core-level binding energy in X-ray photoemission", "of": {"line": "O 1s"}, "method": {"name": "HSE06 without the valence electrons' spin–orbit coupling, with a core electron taken out of one atom in a supercell of 72 atoms, and the valence electrons relaxed (ΔSCF)", "program": "dft", "known_error": "In our tests without moments, this calculation in HSE06 missed 25 measured lines of B to Ti by 0.45 eV on average, mostly on the low side."}, "notes": ["The spins were started in the crystal's antiferromagnetic order.", "Counted from the valence band's top, an energy tells as much of that top as of the atom's charge, and a spectrum that is counted from the Fermi level would lie higher.", "The sites of O are numbered as the structure lists them, and a value without a site is the mean over its atoms.", "The energies are the calculation's own, with no measured line to set their scale. In the supercell, the DFT code's search for a lower state of the electrons was off. Satellites, vibrations and surfaces are left out.", "The remaining notes are on the crystal's structure and ground state.", "r²SCAN can choose the wrong magnetic order, or give one to a crystal that really has none."], "caution": "The crystal's structure or ground state is in some doubt; see the notes after the results.", "values": {"binding_energy_from_the_valence_band_top_eV": 526.98, "binding_energy_from_the_valence_band_top_by_site_eV": {"O1": 527.18, "O2": 527.1, "O3": 526.77}, "counted_from": "the valence band's top"}, "structure": {"cell": {"a": 5.473, "b": 10.503, "c": 3.883}, "sites": [["La", "4g", 0.193, 0.1382, 0], ["Cu", "4h", 0.2056, 0.3945, 0.5], ["O", "2b", 0, 0, 0.5], ["O", "4g", 0.2139, 0.3964, 0], ["O", "4h", 0.0766, 0.7113, 0.5]], "relaxed_in": "r²SCAN", "starting_structure": "a measured one from the Crystallography Open Database"}, "ground_state": {"method": "r²SCAN", "program": "dft", "energy_above_hull_meV_per_atom": 13, "magnetic_order": "antiferromagnetic"}, "notes_on_the_results": {"notes": ["The same calculation in plain r²SCAN gives a mean of 528.71 eV. Part of that difference is the core's own, and alike in all of the element's crystals.", "The hole leaves the supercell charged. The DFT code adds 0.27 eV for its periodic images, with the electrons' permittivity of 6.5 to 9.8 that it gives in PBEsol+U.", "The energies include +0.06 eV, by which a finer search of the k-points moves their zero in the ground state's own functional.", "The remaining notes are on the crystal's structure and ground state.", "Without a U, the gap in r²SCAN of a compound with moments on an open d shell can be several times too narrow."]}, "run_times": {"this_property": ["HSE06 single point (36 atoms, 16 k-points, spin-polarised): 78 s on 16 vCPUs (AMD EPYC).", "PBEsol+U DFPT permittivity and Born charges with their ground state (36 atoms, 80 k-points, 320-point k-mesh for the field's response in a reduced basis, spin-polarised): 21 min on 32 vCPUs (Intel Xeon).", "pydefect, image-charge correction: 1 s on 4 vCPUs (Intel Xeon).", "HSE06 ΔSCF core-level binding energy from a ground state and a core-hole run, 3 runs (72 atoms, 8 k-points, spin-polarised): 72 min to 2.0 h each on 32 vCPUs (AMD EPYC), summing to 4.5 h.", "r²SCAN single point (36 atoms, 16 k-points, spin-polarised): 24 s on 4 vCPUs (AMD EPYC).", "r²SCAN ΔSCF core-level binding energy from a ground state and a core-hole run, 3 runs (72 atoms, 8 k-points, spin-polarised): 3.4 to 4.3 min each on 16 vCPUs (AMD EPYC), summing to 11 min.", "Together these used 158 vCPU-hours."]}}